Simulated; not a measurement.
{"formula": "Am3O4Br", "space_group": "Cmcm", "property": "electric field gradients and quadrupole couplings", "method": {"name": "r²SCAN", "program": "dft", "known_error": "In our tests on 74 crystals, none a known magnet or with a U, 83 quadrupole couplings lay typically 10% from the measured ones, but small ones can be far off, and in four salts with nearly degenerate d orbitals Fe's Mössbauer splittings were mostly 1.6 to 3 times too large."}, "notes": ["The gradients are for atoms at rest. Vzz is the tensor's principal value of largest size. A coupling is the size of eQVzz/h, for the isotope's tabulated quadrupole moment Q (Stone, IAEA, INDC(NDS)-0833, 2021). A site's number counts its element's sites in the structure's order.", "Spin–orbit coupling is left out, which can move the gradients at and beside Am. In our tests it moved some heavy elements' by next to nothing, and Bi's in Bi₂Se₃ by over half.", "The gradients are those of the magnetic state, whose order, uneven filling of the orbitals or slight distortion can give a site a gradient or an asymmetry that the structure's symmetry forbids. Where it makes a site's atoms differ, the largest is given. An NQR line leaves out the hyperfine field of that order, which would split it.", "The remaining notes are on the crystal's structure and ground state.", "Nearly all the compounds of Am from which the hull is built are copies of like elements' compounds, so a missing competing phase is likelier than usual.", "A partly filled 5f shell has several states in r²SCAN, and a calculation can end in one that is up to 0.1 eV per atom above the lowest, with another gap and another ranking of the magnetic orders. In our tests against measurement, r²SCAN bound trivalent americium too weakly, by about 0.8 eV for each Am atom, and tetravalent by 0.4. So it can make americium divalent where it really isn't.", "The ground state's moments on americium are the spins alone, without the orbital moments that spin–orbit coupling brings. In trivalent americium, the usual kind, the orbital moment cancels the spin, so americium may really have no moment.", "r²SCAN puts the filled 5f levels of americium too high and the empty ones too low, so the real gap may be much wider than r²SCAN's, as it was by 1.5 to 2 eV in our tests of three dioxides.", "The ground state's two gaps alone don't show whether spin–orbit coupling has inverted the bands.", "With spin–orbit coupling a gap in r²SCAN is usually too narrow, unless the bands are inverted, so it needn't be nearer the real one than the gap without.", "r²SCAN can choose the wrong magnetic order, or give one to a crystal that really has none."], "caution": "Some of these results are doubtful; see the notes after them.", "structure": {"cell": {"a": 4.213, "b": 12.106, "c": 11.848}, "sites": [["Am", "4c", 0, 0.3729, 0.25], ["Am", "8f", 0, 0.3258, 0.5983], ["O", "4c", 0, 0.5651, 0.25], ["O", "4c", 0, 0.8046, 0.25], ["O", "8f", 0, 0.2645, 0.087], ["Br", "4a", 0, 0, 0]], "relaxed_in": "r²SCAN", "starting_structure": "a guess, made by putting other elements into another crystal's structure, with its cell estimated from like compounds, by learned potentials and a fit to DFT's volumes"}, "values": {"sites": {"Am1": {"Vzz_1e21_V_per_m2": null}, "Am2": {"Vzz_1e21_V_per_m2": null}, "O1": {"Vzz_1e21_V_per_m2": 0.8, "asymmetry": 0.2, "isotope": "17O", "quadrupole_coupling_size_MHz": 0.494, "highest_NQR_line_MHz": 0.147}, "O2": {"Vzz_1e21_V_per_m2": 1.47, "asymmetry": 0.03, "isotope": "17O", "quadrupole_coupling_size_MHz": 0.909, "highest_NQR_line_MHz": 0.273}, "O3": {"Vzz_1e21_V_per_m2": -1.03, "asymmetry": 0.35, "isotope": "17O", "quadrupole_coupling_size_MHz": 0.636, "highest_NQR_line_MHz": 0.186}, "Br": {"Vzz_1e21_V_per_m2": 6.96, "asymmetry": 0.88, "Vzz_axis": "along a", "isotope": "79Br", "quadrupole_coupling_size_MHz": 51.9, "highest_NQR_line_MHz": 29.2}}}, "ground_state": {"method": "r²SCAN", "program": "dft", "energy_above_hull_meV_per_atom": 0, "magnetic_order": "ferromagnetic"}, "notes_on_the_results": {"notes": ["In 10²¹ V/m², Vzz comes out as −33.0 (asymmetry 0.66) at Am1 and −35.3 (asymmetry 0.92) at Am2. That isn't given as a value, since the f shell may be partly filled, and this calculation can't be relied on for which of its orbitals are filled.", "By Löwdin's projections, Br's p orbital along the axis of Vzz holds 1.74 electrons, and the two across it 1.78 each on average. These counts move charge from anions to cations, so they compare only between sites with like neighbours, and to about 0.03 electron. In our tests an imbalance of under 0.2 electron followed the gradient poorly.", "Where the asymmetry is near 1, Vzz's sign and axis say little."]}, "run_times": {"this_property": ["r²SCAN single point with electric field gradients (16 atoms, 180 k-points, spin-polarised): 71 s on 16 vCPUs (AMD EPYC).", "r²SCAN single point (16 atoms, 180 k-points, spin-polarised): 68 s on 16 vCPUs (Intel Xeon).", "Together these used 37 vCPU-minutes."]}}